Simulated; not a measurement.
{"formula": "Zr5Ga2Bi2", "space_group": "Cmce", "property": "Bader charges", "method": {"name": "r²SCAN, with Bader's analysis of the density", "program": "our DFT code", "known_error": "In our tests on over 100 crystals, our DFT code's and VASP's mean charges of an element differed by 0.01 e in the median, and by about 0.3 e at most, in perchlorates, where our DFT code's match a calculation with all the electrons."}, "notes": ["Sites are numbered by element in the order of the structure's list, and are given only where an element's atoms differ by 0.05 e or more.", "A Bader charge is not an oxidation state: in a salt it's usually smaller, and in an alloy it also counts how the atoms share the space.", "Our own script averages the atoms' charges, and gives any maximum of the density on a bond between two like atoms of a non-metal or metalloid to those atoms.", "Electrons between the atoms, as in an electride, count as an atom's unless the density has a maximum there.", "The values leave out spin–orbit coupling."], "structure": {"cell": {"a": 14.579, "b": 7.473, "c": 7.404}, "sites": [["Zr", "4a", 0, 0, 0], ["Zr", "16g", 0.1223, 0.1666, 0.3296], ["Ga", "8f", 0, 0.128, 0.6268], ["Bi", "8d", 0.2091, 0, 0]], "relaxed_in": "r²SCAN", "starting_structure": "a calculated one from the Alexandria database"}, "values": {"mean_charges_e": {"Zr": 1.22, "Ga": -1.6, "Bi": -1.45}, "charges_of_unlike_sites_e": {"Zr1": 1.02, "Zr2": 1.27}, "mean_basin_volumes_Å3": {"Zr": 17.2, "Ga": 23.3, "Bi": 34.5}}, "ground_state": {"method": "r²SCAN", "program": "our DFT code", "energy_above_hull_meV_per_atom": 2, "magnetic_order": "none"}, "run_times": {"this_property": ["Our DFT code, r²SCAN single point with Bader charges (18 atoms, 256 k-points): 36 s on 16 vCPUs (AMD EPYC)."]}}